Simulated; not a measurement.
{"formula": "MgMnSiO5", "space_group": "P-1", "property": "magnetic ordering temperature, exchange couplings and magnons", "method": {"name": "r²SCAN+U (U = 1.7 eV on Mn) fit to collinear orders' energies, with a classical Monte Carlo", "program": "The DFT code and UppASD 6.0.2", "known_error": "On oxides and fluorides with a U it was mostly too low, and came within a quarter of the measured ordering temperature for 7 of 9 in our first test but only 1 of 11 in a second, where it gave 0.1 to 2 times the measured one, and it was far too high for a ferromagnetic iodide."}, "notes": ["These values belong to the calculated collinear order, which may well not be the real one, and another order would have others.", "The couplings are from the energies of collinear orders, with the relaxed crystal held. 27 runs were made, in cells of up to 32 atoms. The k-meshes have 32 to 60 points.", "The Curie–Weiss temperature is much rougher than an ordering temperature, and can have the wrong sign where couplings compete.", "A coupling's neighbours are the number of such pairs that an atom of its first site has, on average.", "With the same couplings, quantum spins S would have mean-field and Curie–Weiss temperatures (S + 1)/S times as large as these classical ones.", "With a U the couplings and magnons may still be too strong. Classical spins order too low, which can hide that in the temperature.", "An element's sites are numbered as they come in the structure.", "The remaining notes are on the crystal's structure and ground state.", "In our tests on oxides, the gap in r²SCAN with a U missed measured ones by 0.5 eV on average, and was about as often too wide as too narrow.", "r²SCAN+U can choose the wrong magnetic order, or give one to a crystal that really has none."], "caution": "Some of these results are doubtful; see the notes after them.", "structure": {"cell": {"a": 5.048, "b": 5.312, "c": 6.763, "alpha": 105.61, "beta": 101.21, "gamma": 108.28}, "sites": [["Mg", "2i", 0.3508, 0.7117, 0.2702], ["Mn", "1a", 0, 0, 0], ["Mn", "1b", 0, 0, 0.5], ["Si", "2i", 0.3086, 0.6789, 0.757], ["O", "2i", 0.025, 0.6493, 0.8448], ["O", "2i", 0.1036, 0.9348, 0.2507], ["O", "2i", 0.2979, 0.3715, 0.6154], ["O", "2i", 0.3019, 0.8677, 0.5982], ["O", "2i", 0.4007, 0.2081, 0.0375]], "relaxed_in": "r²SCAN+U (U = 1.7 eV on Mn)", "starting_structure": "a calculated one from the Alexandria database"}, "values": {"neel_temperature_K": 23, "mean_field_temperature_K": 55, "curie_weiss_temperature_K": -22, "model_keeps_the_order": null, "magnon_bandwidth_meV": null, "mean_spins_with_what_they_induce_μB": {"Mn1": 3.0, "Mn2": 3.0}, "chief_couplings": [{"pair": "Mn1–Mn2", "distance_Å": 3.38, "neighbours": 2, "spins": "opposed", "J_meV": -5.87}, {"pair": "Mn1–Mn2", "distance_Å": 5.48, "neighbours": 2, "spins": "parallel", "J_meV": 0.94}, {"pair": "Mn1–Mn2", "distance_Å": 5.5, "neighbours": 2, "spins": "parallel", "J_meV": 1.33}, {"pair": "Mn1–Mn2", "distance_Å": 5.66, "neighbours": 2, "spins": "opposed", "J_meV": 0.53}, {"pair": "Mn1–Mn1", "distance_Å": 5.05, "neighbours": 2, "spins": "opposed", "J_meV": 0.56}, {"pair": "Mn1–Mn1", "distance_Å": 5.31, "neighbours": 2, "spins": "opposed", "J_meV": 0.38}, {"pair": "Mn1–Mn1", "distance_Å": 6.76, "neighbours": 2, "spins": "parallel", "J_meV": -0.24}, {"pair": "Mn2–Mn2", "distance_Å": 5.05, "neighbours": 2, "spins": "opposed", "J_meV": 0.68}, {"pair": "Mn2–Mn2", "distance_Å": 5.31, "neighbours": 2, "spins": "opposed", "J_meV": -0.74}, {"pair": "Mn2–Mn2", "distance_Å": 6.07, "neighbours": 2, "spins": "parallel", "J_meV": 0.11}, {"pair": "Mn2–Mn2", "distance_Å": 6.76, "neighbours": 2, "spins": "parallel", "J_meV": -0.18}]}, "ground_state": {"method": "r²SCAN+U", "program": "dft", "energy_above_hull_meV_per_atom": 62, "magnetic_order": "antiferromagnetic"}, "notes_on_the_results": {"notes": ["They are fitted to E = −Σ J e·e over pairs of unit vectors, so a positive J favours parallel spins. There are 16 couplings, out to 7.4 Å, which take in those of longer bonds. Of the couplings, 5 are too small to tell from none, and taken as none. The fit has no separate term for 2 bonds within that reach, the shortest at 6.60 Å, so their couplings are either missing or taken in by others. The fit misses the energies by 0.06 meV per spin, where those energies span 15 meV per spin.", "All of one atom's couplings add up to: Mn1 +12.9, Mn2 +15.2 meV. In such a sum each counts as positive where it favours this order. In the model, parallel spins lie 9.8 meV per spin above this order, with the structure held.", "Cooled in UppASD, the model ends in a spiral or canted state, 0.06 meV per spin below this order. That gain is 0.8% of the cooled state's energy. In that state the Mn1–Mn2 pairs at 5.50 Å that are parallel in this order have a mean cosine of +0.68, and the Mn1–Mn2 pairs at 5.66 Å that are opposed in this order have a mean cosine of −0.17. The gain is under twice what the fit misses its own energies by, so it doesn't show which state is really lower.", "In a classical Monte Carlo (UppASD) the cooled state orders at 23 K, against 55 K in mean field. That state isn't the collinear order that was calculated, but is nearly level with it and has no net moment either, so its temperatures are taken for the crystal's."]}, "run_times": {"this_property": ["r²SCAN+U single point, 25 runs (32 atoms, spin-polarised): from 10 s (36 k-points) to 23 s (40 k-points) on 16 vCPUs, summing to 6.1 min.", "r²SCAN+U single point, 2 runs (16 atoms, 60 k-points, spin-polarised): 18 to 19 s each on 4 vCPUs (AMD EPYC).", "UppASD, classical Heisenberg Monte Carlo temperature scan with the model's ground state (4 spins and 30 couplings per cell, supercells of some thousands of spins): 90 s on 16 vCPUs (AMD EPYC).", "Together these used 2.1 vCPU-hours."]}}